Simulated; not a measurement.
{"formula": "SrBi2Cu2O4Se2", "space_group": "I4/mmm", "property": "Bader charges", "method": {"name": "r²SCAN+rVV10, with Bader's analysis of the density", "program": "our DFT code", "known_error": "In our tests on over 100 crystals, our DFT code's and VASP's mean charges of an element differed by 0.01 e in the median, and by about 0.3 e at most, in perchlorates, where our DFT code's match a calculation with all the electrons."}, "notes": ["A Bader charge is not an oxidation state: in a salt it's usually smaller, and in an alloy it also counts how the atoms share the space.", "Our own script averages the atoms' charges, and gives any maximum of the density on a bond between two like atoms of a non-metal or metalloid to those atoms.", "Electrons between the atoms, as in an electride, count as an atom's unless the density has a maximum there.", "The values leave out spin–orbit coupling.", "The remaining notes are on the crystal's structure and ground state.", "r²SCAN binds monovalent Cu in oxides too weakly against divalent Cu and the metal, by about 0.1 eV for each Cu atom in our test against measurement. So it makes Cu₂O unstable against CuO and Cu, though the real one is stable."], "values": {"mean_charges_e": {"Sr": 1.62, "Bi": 1.82, "Cu": 0.45, "O": -1.23, "Se": -0.61}, "mean_basin_volumes_Å3": {"Sr": 15.7, "Bi": 21.6, "Cu": 13.0, "O": 14.4, "Se": 27.3}}, "structure": {"cell": {"a": 3.875, "c": 26.252}, "sites": [["Sr", "2a", 0, 0, 0], ["Bi", "4e", 0, 0, 0.3994], ["Cu", "4d", 0, 0.5, 0.25], ["O", "8g", 0, 0.5, 0.0626], ["Se", "4e", 0, 0, 0.1939]], "relaxed_in": "r²SCAN+rVV10", "starting_structure": "a calculated one from the Alexandria database"}, "ground_state": {"method": "r²SCAN+rVV10", "program": "our DFT code", "energy_above_hull_meV_per_atom": 78, "magnetic_order": "none"}, "run_times": {"this_property": ["Our DFT code, r²SCAN+rVV10 single point with Bader charges (11 atoms, 484 k-points): 62 s on 4 vCPUs (Intel Xeon)."]}}